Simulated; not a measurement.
{"formula": "NbIrAl", "space_group": "P-62m", "property": "relaxed structure and formation energy", "method": {"name": "r²SCAN", "program": "dft", "known_error": "On alloys and other crystals with few anions or none in our tests, it missed measured formation enthalpies by 0.05 eV per atom and volumes by 1.5% on average. Its competing phases and elements may have used any of our builds. Put on one zero, their energies agreed within 0.13 meV per atom in nine of ten, but about one magnetic run in fifty ended in another state."}, "notes": ["A learned potential took the relaxation's first steps, and DFT finished it. No distortion of lower symmetry was looked for, except any that an order of spins or orbitals brings, so the crystal may be unstable against one.", "The values with spin–orbit coupling rest on a further run, with no atom moved. All the others leave it out.", "The hull is built from a list of measured and predicted phases of these elements, in the same method. Most of those were relaxed by a learned potential and then loosely by DFT, which in a few left the potential's cell as it was.", "In our tests the cohesive energies of 22 transition metals missed by 0.4 eV per atom on average, and a compound carries its elements' errors in proportion.", "The states at the Fermi level are averaged over about 0.1 eV.", "A label such as Ir1 counts that element's sites, in the structure's order.", "The formation energy is relative to bcc Nb, fcc Ir and fcc Al.", "Our list of phases has no other structure of this formula, so none was compared."], "values": {"formation_energy_eV_per_atom": -0.725, "energy_above_hull_meV_per_atom": 50, "cohesive_energy_eV_per_atom": 6.44, "band_gap_eV": 0.0, "states_at_fermi_level_per_eV_per_atom": 0.41, "unenhanced_sommerfeld_coefficient_mJ_per_K2_per_mol_of_atoms": 0.98, "density_g_per_cm3": 11.08, "volume_Å3_per_atom": 15.59, "magnetic_order": "none", "formation_energy_with_spin_orbit_eV_per_atom": -0.721, "band_gap_with_spin_orbit_eV": 0.0, "states_at_fermi_level_with_spin_orbit_per_eV_per_atom": 0.43, "dimensions_of_bonding": 3, "is_polar": false, "nearest_neighbours_Å": {"Ir–Al": 2.6, "Nb–Ir": 2.77}, "neighbours": {"Nb": "5 Ir at 2.77 Å, 6 Al (4 at 2.91 and 2 at 2.92 Å) and 2 Nb at 2.92 Å", "Ir1": "6 Al at 2.60 Å, 3 Nb at 2.77 Å and 2 Ir at 2.92 Å", "Ir2": "3 Al at 2.67 Å, 6 Nb at 2.77 Å and 2 Ir at 2.92 Å", "Al": "4 Ir (2 at 2.60 and 2 at 2.67 Å), 6 Nb (4 at 2.91 and 2 at 2.92 Å) and 2 Al at 2.92 Å [anticuboctahedron]"}, "lowest_mixture_of_other_formulas": [{"formula": "NbIr4Al3", "space_group": "P4/mmm", "share_of_atoms": 0.444, "formation_energy_eV_per_atom": -0.974, "structure_is_by_analogy": true}, {"formula": "Nb2IrAl3", "space_group": "P6_3/mmc", "share_of_atoms": 0.333, "formation_energy_eV_per_atom": -0.703, "structure_is_from": "the Materials Project"}, {"formula": "Nb3Ir", "space_group": "Pm-3n", "share_of_atoms": 0.222, "formation_energy_eV_per_atom": -0.487, "structure_is_from": "the Materials Project"}], "energy_above_that_mixture_meV_per_atom": 50}, "structure": {"cell": {"a": 7.45, "c": 2.919}, "sites": [["Nb", "3f", 0.3717, 0, 0], ["Ir", "1a", 0, 0, 0], ["Ir", "2d", "1/3", "2/3", 0.5], ["Al", "3g", 0.7115, 0, 0.5]], "relaxed_in": "r²SCAN", "before_relaxation": {"source": "a calculated one from the Open Quantum Materials Database", "space_group": "P-62m", "cell": {"a": 7.489, "c": 2.938}, "sites": [["Nb", "3f", 0.3704, 0, 0], ["Ir", "1a", 0, 0, 0], ["Ir", "2d", "1/3", "2/3", 0.5], ["Al", "3g", 0.7106, 0, 0.5]]}}, "notes_on_the_results": {"notes": ["No lower state came from starting with parallel or opposed spins."]}, "run_times": {"relaxation_and_ground_state": ["The learned potential PET-MAD, first guess at the structure, which DFT may not use (9 atoms): 11 s on 4 vCPUs (AMD EPYC).", "r²SCAN single point, 9 runs: from 8 s (9 atoms, 300 k-points, light settings) to 30 s (18 atoms, 150 k-points, spin-polarised, light settings) on 4 vCPUs (AMD EPYC), summing to 2.5 min.", "r²SCAN single point, 3 runs (18 atoms, 216 k-points, spin-polarised, light settings): 21 to 24 s each on 16 vCPUs (AMD EPYC), summing to 69 s.", "r²SCAN relaxation (9 atoms, 325 k-points, 5 steps): 18 s on 4 vCPUs (AMD EPYC).", "r²SCAN relaxation (9 atoms, 833 k-points, 4 steps): 8 s on 16 vCPUs (AMD EPYC).", "r²SCAN single point with band energies (9 atoms, 378 k-points, bands at 156 k-points): 11 s on 16 vCPUs (AMD EPYC).", "r²SCAN single point with density of states (9 atoms, 160 k-points, 1,280-point k-mesh for the density of states): 23 s on 4 vCPUs (AMD EPYC).", "r²SCAN+SOC single point with density of states (9 atoms, 160 k-points, 1,280-point k-mesh for the density of states): 16 s on 16 vCPUs (AMD EPYC).", "Together these used 41 vCPU-minutes."]}}